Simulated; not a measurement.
{"formula": "Sc3AsSe2", "space_group": "Immm", "property": "surface energy and work function", "of": {"face": "(0 1 1)", "termination": "half a plane of Sc, with Se at 0.84 Å, Sc at 1.69 Å and As at 2.47 Å beneath it as cut"}, "method": {"name": "r²SCAN on a slab", "program": "dft", "known_error": "In our r²SCAN tests, work functions were 0.2 eV too low on average and up to 0.7 (37 faces of 16 crystals), and five elements' mean surface energies within 21% of measurement; compounds' are untested."}, "notes": ["The surface stress is rough: in our test on one face of a metal, it went from 0.8 to 1.9 N/m with the mesh and the thickness.", "The cut leaves half of one plane on each side, and a face that ends in a whole plane can have very different values.", "The cut breaks 16.1 Sc–Se (2.73 to 2.76 Å) and 4.0 Sc–As (2.72 Å) bonds per nm², for the two new faces together.", "The slab is bare and stoichiometric. A learned potential (PET-OMat) chose its cut and starting positions, from which r²SCAN relaxed it. A reconstruction may have been missed, and no other thickness was tried."], "values": {"surface_energy_J_per_m2": 1.05, "work_function_eV": 2.36, "tensile_surface_stress_averaged_over_directions_N_per_m": 0.3, "outer_atoms_move_out_from_slab_middle_A": {"Sc": -0.42}}, "structure": {"cell": {"a": 3.866, "b": 5.447, "c": 11.658}, "sites": [["Sc", "2a", 0, 0, 0], ["Sc", "4i", 0, 0, 0.3431], ["As", "2d", 0.5, 0, 0.5], ["Se", "4j", 0.5, 0, 0.1691]], "relaxed_in": "r²SCAN", "starting_structure": "a calculated one from the Alexandria database", "slab": {"atoms": 36, "thickness_A": 14.8, "surface_cell": {"a": 6.72, "b": 7.73, "gamma": 106.7}}}, "ground_state": {"method": "r²SCAN", "program": "dft", "energy_above_hull_meV_per_atom": 6, "magnetic_order": "none"}, "notes_on_the_results": {"notes": ["Another cut of this face gives 1.01 J/m², as the mean of its two sides."]}, "run_times": {"this_property": ["The learned potential PET-OMat, first guess at the structure, which DFT may not use (6 atoms): 11 s on 4 vCPUs (AMD EPYC).", "The learned potential PET-OMat, screening and relaxations of candidate slabs, 3 runs (at most 112 atoms): from 22 s (1 face) to 1.8 min (14 faces) on 16 vCPUs (AMD EPYC), summing to 2.7 min.", "r²SCAN relaxation in a fixed cell, 4 runs (cell with vacuum): from 20 s (18 atoms, 70 k-points, 4 steps) to 69 s (36 atoms, 30 k-points, 6 steps) on 16 vCPUs (AMD EPYC), summing to 3.0 min.", "r²SCAN single point, 8 runs: from 18 s (6 atoms, 14×14×14 k-mesh) to 87 s (36 atoms, 63 k-points, cell with vacuum) on 16 vCPUs (AMD EPYC), summing to 4.8 min.", "Together these used 2.8 vCPU-hours.", "These runs were for 4 cuts of its faces together."]}}